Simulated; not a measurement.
{"formula": "Ba2GeF8", "space_group": "C2/m", "property": "Bader charges", "method": {"name": "r²SCAN, with Bader's analysis of the density", "program": "our DFT code", "known_error": "In our tests on over 100 crystals, our DFT code's and VASP's mean charges of an element differed by 0.01 e in the median, and by about 0.3 e at most, in perchlorates, where our DFT code's match a calculation with all the electrons."}, "notes": ["Sites are numbered by element in the order of the structure's list, and are given only where an element's atoms differ by 0.05 e or more.", "A Bader charge is not an oxidation state: in a salt it's usually smaller, and in an alloy it also counts how the atoms share the space.", "Our own script averages the atoms' charges, and gives any maximum of the density on a bond between two like atoms of a non-metal or metalloid to those atoms.", "The remaining notes are on the crystal's structure and ground state.", "The gap of a halide in r²SCAN is typically 25 to 35% too narrow, by our tests."], "structure": {"cell": {"a": 6.27, "b": 15.02, "c": 4.662, "beta": 130.12}, "sites": [["Ba", "4g", 0, 0.339, 0], ["Ge", "2a", 0, 0, 0], ["F", "4h", 0, 0.2421, 0.5], ["F", "4i", 0.2245, 0, 0.8837], ["F", "8j", 0.2138, 0.0869, 0.3311]], "relaxed_in": "r²SCAN", "starting_structure": "a calculated one from the Alexandria database"}, "values": {"mean_charges_e": {"Ba": 1.76, "Ge": 2.81, "F": -0.79}, "charges_of_unlike_sites_e": {"F1": -0.85, "F2": -0.77, "F3": -0.77}, "mean_basin_volumes_Å3": {"Ba": 24.1, "Ge": 5.4, "F": 14.3}}, "ground_state": {"method": "r²SCAN", "program": "our DFT code", "energy_above_hull_meV_per_atom": 19, "magnetic_order": "none"}, "run_times": {"this_property": ["Our DFT code, r²SCAN single point with Bader charges (11 atoms, 216 k-points): 32 s on 4 vCPUs (AMD EPYC)."]}}